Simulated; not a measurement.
{"formula": "AuGaS2", "space_group": "R-3m", "property": "Mössbauer parameters", "of": {"nucleus": "197Au"}, "method": {"name": "r²SCAN", "program": "dft", "known_error": "Those of linear gold(I) were 11 to 38% too small, and those of square-planar gold(III) up to 1.9 mm/s off, most of all where the measured one is near zero."}, "notes": ["Spin–orbit coupling is left out, which can move the gradients at and beside Au. In our tests it moved some heavy elements' by next to nothing, and Bi's in Bi₂Se₃ by over half."], "caution": "The crystal's structure or ground state is in some doubt; see the notes after the results.", "structure": {"cell": {"a": 3.605, "c": 21.499}, "sites": [["Au", "3a", 0, 0, 0], ["Ga", "3b", 0, 0, 0.5], ["S", "6c", 0, 0, 0.1065]], "relaxed_in": "r²SCAN", "starting_structure": "a calculated one from the Alexandria database"}, "values": {"sites": {"Au": {"isomer_shift_mm_per_s": null, "quadrupole_splitting_mm_per_s": -5.11, "Vzz_1e21_V_per_m2": -48.2, "asymmetry": 0, "Vzz_axis": "along c (towards a neighbouring S)"}}}, "ground_state": {"method": "r²SCAN", "program": "dft", "energy_above_hull_meV_per_atom": 55, "magnetic_order": "none"}, "notes_on_the_results": {"notes": ["The parameters are for atoms at rest. Velocities are for the γ ray of 77.3 keV. The splitting has the sign of eQVzz, for the ground level's tabulated quadrupole moment Q of +547 mb (Stone, IAEA, INDC(NDS)-0833, 2021).", "At Au the isomer shift comes out as +1.76 mm/s.", "By Löwdin's projections in the DFT code, Au's d orbitals hold 9.68 electrons, and dxy + dx²−y² − (dxz + dyz)/2 − dz² is +0.25, with z along the axis of Vzz. These counts move charge from anions to cations, so they compare only between sites with like neighbours, and to about 0.03 electron. A positive imbalance makes Vzz more positive, but uneven p orbitals, which aren't counted, often outweigh it.", "The isomer shift is against a source in Pt, from the density at the nucleus by a straight line that is fitted to the measured shifts of 12 sites. It misses those by nearly a fifth of their range, so the shift isn't given as a value.", "The remaining notes are on the crystal's structure and ground state.", "Another structure of this formula, one built by analogy with a form of AgGaS₂, in space group Cc, lies 21 meV per atom below the crystal.", "At its size, the gap in r²SCAN is typically 20 to 40% too narrow, by our tests, and can be under half the real one."]}, "run_times": {"this_property": ["r²SCAN single point with electric field gradients (4 atoms, 500 k-points): 11 s on 4 vCPUs (Intel Xeon).", "r²SCAN single point (4 atoms, 500 k-points): 5 s on 4 vCPUs (AMD EPYC).", "Together these used 64 vCPU-seconds."]}}